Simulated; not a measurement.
{"series": "Guests put into the same voids of amorphous W₂C, in which only the guest changes", "guest": "B", "host": "amorphous W₂C", "what": "One extra B atom, put in turn into each cell's roomiest void and the roomiest that lies 4.5 Å or more from that, and the lowest way that was found out of the place in which it comes to rest. That can be the site of a host atom, which it has pushed away. These are single hops, often uphill or with neighbours moving too, and not a path across the film.", "method": "Plane-wave PAW DFT in our DFT code, in neutral cells at the host's own lattice, with a Gaussian smearing of 0.1 eV and no vibrational terms. r²SCAN relaxed the atoms to about 0.025 eV/Å, and ran climbing-image elastic bands to 0.06, at the one k-point (¼, ¼, ¼) and without the program's default test that a top has only one unstable direction. Its energies are single points with a search for lower electronic states, on a shifted 2×2×2 mesh, with a smooth cutoff centred on 510 eV, and are extrapolated to no smearing. PBEsol and RPBE have the same structures, scaled to the host's volume in that functional, with no relaxation or search of their own, so a very low barrier can come out negative. They start from r²SCAN's state, or for a foreign guest from V to Ni afresh, with a moment on it.", "search": "The learned potential PET-MAD-S 1.6 let the guest fall, up to six times, to any lower state that it found within 2 Å or behind a barrier under 0.3 eV. It then pulled it in up to 16 directions until it rested in a well 2 Å or more away, and relaxed up to six of those paths. r²SCAN ran up to four of the lowest. From r²SCAN's start, another learned potential then made bands to up to 32 points around the guest, and r²SCAN ran up to three of the lowest. Where r²SCAN met a lower start, both searches proposed again from there, for up to six rounds in all. r²SCAN's lowest band from the last start that moves the guest 1.8 Å or more is given, with any that ends in a well preferred.", "definitions": "The solution energy is the cell's with the guest, less the host's and that of an atom of the guest's element. Where the host relaxed to a lower state once the guest was taken out, that state is the reference (host_settled_by_eV). The barrier is the path's top over its start, and the top over the element is the sum of those two. Any settling of the glass along the path counts in its top and end. An element's reference is its crystal, relaxed in each functional: α-rhombohedral B. A rate is (kT/h) exp(−barrier/kT), with that prefactor assumed, for a guest that is already at the start. It ignores the hop back, and so is no rate of diffusion. Neighbours lie within 0.45 Å of the sum of the two covalent radii. Charges and volumes are Bader's, and are null where the program warned of unstable basins at or beside the guest, and for Be, whose charges proved erratic. Moments are Hirshfeld's, and in a host that is otherwise no magnet a small one on the cell alone may be an artefact. atoms_near lists those within 3.6 Å of the guest, by their x, y and z from it in Å. band is at the one k-point, and gives each image's distance of the guest from its start in Å, and its energy in eV. Of the other bands, an unfinished one was usually stopped as too high, so its top is no saddle, and one to no well ends under 0.05 eV below its top. band's_warnings are the program's own codes. estimated_change_at_a_relaxed_volume_eV comes from the pressures and the bulk modulus, and isn't included in any value.", "lab_check": "This missed its check. It rests on three loose measurements of Cu's activation energy, with a mark of 25% on average. The last probably includes the energy of solution, and our mean top over the element is 58% under it. We found no value that we could use for amorphous Ta–N, Ta–Si–N, Ti–Si–N, W–N or a carbide. In 32 scored cases in metallic glasses the same barrier was on average 53% off, and too low in all. So these single hops' barriers and rates shouldn't be taken for those of long-range diffusion. No solution energy was checked.", "known_errors": "Sites differ, so in nitrides and carbides a case's mean solution energy has a standard error of about 0.24 eV (34% of its typical size), and its mean barrier one of 0.23 eV (18%). In other hosts those are 0.16 eV (26%) and 0.18 eV (16%). A missed path leaves a barrier too high, and a missed site leaves a solution energy too high and usually its barrier too low. A settling of the glass that no run exposed counts as binding, and leaves a solution energy too low. The later rounds of the search lowered the first round's top by over 0.1 eV in 161 of 791 voids. In 5% of hops the motion across the top is chiefly the host's, so the barrier of the guest's own step may differ. In 15 cases, a search twice as hard from another seed moved 90 solution energies by a mean of 0.24 eV (31% of their mean size): 22 down and 14 up by over 0.1 eV, and at worst by 2.0. It moved 88 barriers by a mean of 0.29 eV (22% of their mean size): 22 down and 24 up by over 0.1 eV, and at worst by 2.5. It moved those 15 cases' mean barriers by a mean of 0.16 eV (12% of their mean size). Going from the one k-point to the mesh moved 1309 barriers of voids and vacancies by a mean of 0.05 eV (5% of their mean size), and a 3×3×3 mesh then moved 16 voids' barriers by a mean of 0.02 eV (1% of their mean size). VASP's r²SCAN, on the same structures, differed from 23 barriers by a mean of 0.005 eV (0.5% of their mean size). The test of a top's order left 13 voids' barriers unchanged, 12 of them in metallic glasses. Three more, in trial cells of nitrides, gave no comparison, as the repeat found a lower start. No larger cell was tried.", "the_host": {"cells": "3 periodic cells with no surface, chosen from four or five for a low energy and no strong Bragg peak, though so small a cell can be partly ordered or demixed. Learned potentials quenched them from the melt (NEP89, under 1 GPa, at about 200 and 800 K/ps). The learned PET-MAD-S 1.6 annealed each briefly and kept whichever of 510 or more local disturbances, swaps of unlike atoms among them, lowered it, and r²SCAN relaxed it to about zero stress. Such a glass can still settle further, and a deposited film can be more porous, less pure or crystalline.", "atoms_in_a_cell": {"C": 36, "W": 72}, "in_r²SCAN_without_spin": {"density_g_cm3": 16.52, "one_cell's_rough_bulk_modulus_GPa": 310, "states_at_the_Fermi_level_per_eV_and_atom": 0.44, "mean_Bader_charges_e": {"C": -1.6, "W": 0.8}}}, "over_the_voids": {"solution_energy_eV": {"count": 6, "mean": {"r²SCAN": -0.17, "PBEsol": -0.39, "RPBE": -0.19}, "r²SCAN's_range": [-0.66, 0.64], "r²SCAN's_standard_error": 0.18, "methods'_agreement_beyond_0.05_eV": {"on_each_member's_sign": {"agree": 6, "disagree": 0}, "on_each_pair's_order": {"agree": 13, "disagree": 0, "too_close_to_tell": 2}}}, "barrier_eV": {"count": 6, "mean": {"r²SCAN": 0.97, "PBEsol": 0.97, "RPBE": 0.9}, "r²SCAN's_range": [0.53, 1.49], "r²SCAN's_standard_error": 0.15, "methods'_agreement_beyond_0.05_eV": {"on_each_member's_sign": {"agree": 6, "disagree": 0}, "on_each_pair's_order": {"agree": 14, "disagree": 1}}}, "top_over_the_element_eV": {"count": 6, "mean": {"r²SCAN": 0.8, "PBEsol": 0.57, "RPBE": 0.71}, "r²SCAN's_range": [0.47, 1.17], "r²SCAN's_standard_error": 0.1, "methods'_agreement_beyond_0.05_eV": {"on_each_member's_sign": {"agree": 6, "disagree": 0}, "on_each_pair's_order": {"agree": 11, "disagree": 0, "too_close_to_tell": 4}}}}, "voids": [{"cell": 1, "doubts": ["Some of these results are doubtful; see the notes after them."], "solution_energy_eV": {"r²SCAN": 0.64, "PBEsol": 0.32, "RPBE": 0.55}, "barrier_eV": {"r²SCAN": 0.53, "PBEsol": 0.57, "RPBE": 0.51}, "top_over_the_element_eV": {"r²SCAN": 1.17, "PBEsol": 0.89, "RPBE": 1.05}, "end_over_start_eV": {"r²SCAN": 0.23, "PBEsol": 0.41, "RPBE": 0.21}, "log10_of_the_hop's_rate_per_s": {"100 °C": {"r²SCAN": 5.7, "PBEsol": 5.2, "RPBE": 6.1, "spread": 0.9}, "400 °C": {"r²SCAN": 9.2, "PBEsol": 8.9, "RPBE": 9.4, "spread": 0.5}}, "host_settled_by_eV": {"r²SCAN": 0.73}, "in_r²SCAN": {"start's_distance_from_the_void_Å": 0.8, "at_the_start": {"neighbours": {"C": {"count": 1, "shortest_Å": 1.74, "mean_Å": 1.74}, "W": {"count": 7, "shortest_Å": 2.28, "mean_Å": 2.42}}, "charge_e": -0.39, "volume_Å³": 8.5, "moment_μB": 0.0, "atoms_near": "C 1.63 -0.59 -0.05; W 0.72 -1.41 1.64; W -0.74 0.54 -2.10; W 0.57 -2.05 -1.11; W 1.88 1.22 0.87; W -2.11 -1.16 0.20; W -1.38 2.15 0.06; W -1.15 0.28 2.33; C -2.49 0.56 -0.85; C 0.98 0.66 2.71; C 0.79 2.87 0.30; W 2.33 0.00 -1.91; C -1.28 -1.98 2.14; C -1.34 -2.86 -0.89; W 1.06 2.66 -1.74; W 0.16 2.77 2.29"}, "host_atoms_displaced_over_1_Å_at_the_start": {"C": 1}, "rise_in_the_cell's_pressure_on_insertion_GPa": 0.49, "estimated_change_at_a_relaxed_volume_eV": {"solution_energy": 0.0, "barrier": -0.01}, "at_the_top": {"neighbours": {"C": {"count": 2, "shortest_Å": 1.69, "mean_Å": 1.84}, "W": {"count": 5, "shortest_Å": 2.16, "mean_Å": 2.31}}, "charge_e": -0.06, "volume_Å³": 7.5, "moment_μB": 0.0, "atoms_near": "C 0.95 -1.30 0.51; C 0.10 1.81 0.82; W -1.43 -0.33 -1.58; W 1.48 0.39 1.61; W 0.43 1.87 -1.25; W 1.70 -0.83 -1.38; W -2.09 1.31 0.64; W 0.01 -2.92 -0.50; W 0.07 -2.17 2.19; C -3.11 -0.27 -0.31; C 0.20 -0.22 3.21; C 2.28 1.05 -2.04; W -0.44 1.88 2.83; W -2.73 -1.94 0.76; W -1.92 -0.58 2.96"}, "moving_most_across_the_top": "the guest", "at_the_end": {"neighbours": {"C": {"count": 1, "shortest_Å": 1.55, "mean_Å": 1.55}, "W": {"count": 6, "shortest_Å": 2.13, "mean_Å": 2.36}}, "charge_e": 0.05, "volume_Å³": 7.7, "moment_μB": 0.0}, "jump_Å": 2.04, "neighbours_left_behind": 5, "other_atoms_that_moved_over_1_Å": [], "band": [[0.0, 0.0], [0.4, 0.12], [1.0, 0.28], [1.2, 0.61], [1.3, 0.49], [1.5, 0.56], [1.7, 0.55], [2.0, 0.22]], "other_bands'_tops_eV": ["0.61", "0.86", "0.78 (unfinished)", "0.79 (unfinished)", "1.29 (unfinished)", "1.51 (unfinished)"], "moved_with_spin": false, "rise_in_the_cell's_pressure_from_start_to_top_GPa": 0.29}, "notes_on_the_results": {"doubts": ["The host settled by 0.7 eV around this guest, so its cell is no longer quite the one that other guests met."]}}, {"cell": 1, "doubts": ["Some of these results are doubtful; see the notes after them."], "solution_energy_eV": {"r²SCAN": -0.24, "PBEsol": -0.45, "RPBE": -0.22}, "barrier_eV": {"r²SCAN": 0.71, "PBEsol": 0.76, "RPBE": 0.67}, "top_over_the_element_eV": {"r²SCAN": 0.47, "PBEsol": 0.31, "RPBE": 0.45}, "end_over_start_eV": {"r²SCAN": 0.48, "PBEsol": 0.77}, "log10_of_the_hop's_rate_per_s": {"100 °C": {"r²SCAN": 3.3, "PBEsol": 2.6, "RPBE": 3.8, "spread": 1.2}, "400 °C": {"r²SCAN": 7.8, "PBEsol": 7.5, "RPBE": 8.1, "spread": 0.6}}, "host_settled_by_eV": {"r²SCAN": 0.61}, "in_r²SCAN": {"start's_distance_from_the_void_Å": 0.2, "at_the_start": {"neighbours": {"C": {"count": 1, "shortest_Å": 1.62, "mean_Å": 1.62}, "W": {"count": 7, "shortest_Å": 2.27, "mean_Å": 2.45}}, "charge_e": -0.11, "volume_Å³": 7.7, "moment_μB": 0.0, "atoms_near": "C 0.25 -0.70 1.44; W -1.83 1.06 -0.82; W -0.36 -1.19 -1.96; W 2.10 0.36 0.91; W 1.00 -2.10 0.12; W 0.77 1.59 -1.56; W -0.63 0.94 2.40; W -0.05 2.79 0.70; W -1.57 -1.83 1.71; C -2.02 1.92 1.06; C 1.96 2.25 0.14; C 0.99 0.07 -2.97; C 2.96 -1.43 0.06; W 2.67 -0.77 -1.99; C -2.20 -0.51 -2.81"}, "host_atoms_displaced_over_1_Å_at_the_start": {"C": 1}, "rise_in_the_cell's_pressure_on_insertion_GPa": 0.54, "estimated_change_at_a_relaxed_volume_eV": {"solution_energy": 0.0, "barrier": -0.01}, "at_the_top": {"neighbours": {"C": {"count": 1, "shortest_Å": 2.0, "mean_Å": 2.0}, "W": {"count": 6, "shortest_Å": 2.11, "mean_Å": 2.36}}, "charge_e": -0.59, "volume_Å³": 9.0, "moment_μB": 0.0, "atoms_near": "C 1.24 0.23 1.55; W 0.62 -0.34 -1.98; W -0.49 -0.94 1.89; W 1.95 -1.20 0.23; W -0.86 1.99 -0.80; W -2.28 -0.23 -0.83; C -2.06 -1.82 0.51; W -0.52 -2.74 -0.54; C -1.24 0.34 -2.73; C 0.63 -2.71 1.18; C -0.98 2.73 1.15; W 0.43 1.87 2.60; W -2.42 1.28 1.76; C 0.22 -2.29 -2.48; W 3.05 1.23 1.11; W 1.67 2.61 -1.57"}, "moving_most_across_the_top": "the guest", "at_the_end": {"neighbours": {"C": {"count": 1, "shortest_Å": 1.79, "mean_Å": 1.79}, "W": {"count": 6, "shortest_Å": 2.14, "mean_Å": 2.31}}, "charge_e": -0.47, "volume_Å³": 8.3, "moment_μB": 0.0}, "jump_Å": 2.01, "neighbours_left_behind": 5, "other_atoms_that_moved_over_1_Å": [], "band": [[0.0, 0.0], [0.4, 0.28], [0.9, 0.59], [1.3, 0.76], [1.6, 0.71], [1.6, 0.5], [1.6, 0.34], [2.0, 0.36]], "band's_warnings": ["neb_end_point"], "other_bands'_tops_eV": ["1.77", "2.00", "2.01", "2.04", "2.99"], "moved_with_spin": false, "rise_in_the_cell's_pressure_from_start_to_top_GPa": 0.41}, "notes_on_the_results": {"doubts": ["The host settled by 0.6 eV around this guest, so its cell is no longer quite the one that other guests met."]}}, {"cell": 2, "doubts": ["Some of these results are doubtful; see the notes after them."], "solution_energy_eV": {"r²SCAN": -0.15, "PBEsol": -0.27, "RPBE": -0.12}, "end_over_start_eV": {"PBEsol": 0.52, "RPBE": 0.52}, "log10_of_the_hop's_rate_per_s": {"100 °C": {"r²SCAN": 2.2, "PBEsol": 4.1, "RPBE": 3.9, "spread": 1.9}, "400 °C": {"r²SCAN": 7.2, "PBEsol": 8.3, "RPBE": 8.2, "spread": 1.1}}, "in_r²SCAN": {"start's_distance_from_the_void_Å": 1.4, "at_the_start": {"neighbours": {"C": {"count": 1, "shortest_Å": 1.53, "mean_Å": 1.53}, "W": {"count": 6, "shortest_Å": 2.24, "mean_Å": 2.35}}, "charge_e": 0.0, "volume_Å³": 7.5, "moment_μB": 0.0, "atoms_near": "C -0.70 -0.58 1.24; W -0.28 2.07 -0.79; W -0.93 -0.83 -1.89; W -0.33 1.45 1.80; W 1.92 -0.90 -0.99; W -2.42 0.19 0.22; W 1.16 -1.49 1.64; C 2.54 -0.19 0.92; C 0.05 1.13 -2.57; W -1.43 -2.54 0.87; C 0.78 -2.05 -2.39; C -3.05 -0.31 -1.72; W -1.51 -0.98 3.08; W 1.93 2.97 0.60"}, "host_atoms_displaced_over_1_Å_at_the_start": {"C": 1}, "rise_in_the_cell's_pressure_on_insertion_GPa": 0.9, "estimated_change_at_a_relaxed_volume_eV": {"solution_energy": -0.01, "barrier": 0.0}, "at_the_top": {"neighbours": {"W": {"count": 8, "shortest_Å": 2.25, "mean_Å": 2.41}}, "charge_e": -1.11, "volume_Å³": 9.7, "moment_μB": 0.0, "atoms_near": "W 0.04 -1.41 -1.76; W 0.40 2.22 0.12; W -1.83 0.50 1.27; W 2.27 0.08 -0.50; W 1.01 -0.02 2.10; W -0.44 -2.12 1.02; W -1.82 1.28 -1.30; C -2.26 -1.39 0.41; C 1.79 -1.91 -0.91; W 0.63 1.28 -2.54; C 0.80 2.04 2.22; C -1.36 0.19 -2.96"}, "moving_most_across_the_top": "C, 2.8 Å from the guest", "at_the_end": {"neighbours": {"W": {"count": 6, "shortest_Å": 2.11, "mean_Å": 2.21}}, "charge_e": -1.08, "volume_Å³": 9.1, "moment_μB": 0.0}, "jump_Å": 2.84, "neighbours_left_behind": 5, "other_atoms_that_moved_over_1_Å": ["C 2.9"], "band": [[0.0, 0.0], [0.6, 0.45], [1.4, 0.5], [1.8, 0.11], [1.8, 0.39], [1.8, 0.54], [1.8, 0.78], [1.9, 0.58], [2.0, 0.41], [2.4, 0.66], [2.8, 0.48]], "band's_warnings": ["neb_end_point"], "other_bands'_tops_eV": ["0.87", "0.87", "0.87", "0.87", "1.08 (unfinished)", "1.23 (unfinished)"], "moved_with_spin": false, "rise_in_the_cell's_pressure_from_start_to_top_GPa": 0.05}, "notes_on_the_results": {"doubts": ["The motion across the top is chiefly that of other atoms, so the barrier of the hopping atom's own step may differ."]}}, {"cell": 2, "solution_energy_eV": {"r²SCAN": -0.66, "PBEsol": -0.94, "RPBE": -0.67}, "barrier_eV": {"r²SCAN": 1.49, "PBEsol": 1.56, "RPBE": 1.38}, "top_over_the_element_eV": {"r²SCAN": 0.83, "PBEsol": 0.62, "RPBE": 0.71}, "end_over_start_eV": {"r²SCAN": 0.34, "PBEsol": 0.44, "RPBE": 0.36}, "log10_of_the_hop's_rate_per_s": {"100 °C": {"r²SCAN": -7.3, "PBEsol": -8.1, "RPBE": -5.7, "spread": 2.4}, "400 °C": {"r²SCAN": 2.0, "PBEsol": 1.5, "RPBE": 2.8, "spread": 1.3}}, "in_r²SCAN": {"start's_distance_from_the_void_Å": 0.4, "at_the_start": {"neighbours": {"C": {"count": 1, "shortest_Å": 1.56, "mean_Å": 1.56}, "W": {"count": 7, "shortest_Å": 2.26, "mean_Å": 2.4}}, "charge_e": -0.16, "volume_Å³": 7.5, "moment_μB": 0.0, "atoms_near": "C 0.65 1.22 -0.73; W -0.20 -2.17 -0.60; W -0.39 0.03 -2.31; W 0.86 1.54 1.58; W -1.48 -0.26 1.86; W -1.90 1.43 -0.46; W 2.10 -0.50 -1.22; W 1.42 -1.30 1.66; C 2.53 0.28 0.85; C -0.52 -2.22 1.56; C -1.33 2.02 1.50; C -2.61 -0.05 -2.00; W 2.70 2.05 -0.41; C -0.27 -1.99 -2.90; W 0.40 2.76 -2.17"}, "host_atoms_displaced_over_1_Å_at_the_start": {"C": 1}, "rise_in_the_cell's_pressure_on_insertion_GPa": 0.41, "estimated_change_at_a_relaxed_volume_eV": {"solution_energy": 0.0, "barrier": -0.01}, "at_the_top": {"neighbours": {"W": {"count": 5, "shortest_Å": 2.13, "mean_Å": 2.29}}, "charge_e": -0.61, "volume_Å³": 8.9, "moment_μB": 0.0, "atoms_near": "W 0.93 -1.82 -0.58; W -0.90 1.91 -0.33; W -0.55 0.31 2.10; W 0.58 0.44 -2.11; C 1.74 1.61 -0.70; C 0.57 -1.75 1.67; C -1.65 0.42 -1.94; W -1.42 -2.20 0.92; C -0.34 2.49 1.61; W 1.81 2.00 1.43; W -3.05 -0.09 -0.30; C -2.47 -0.65 1.78; W -1.46 -1.73 -2.15; W 2.47 -0.91 1.80; C 0.79 -1.55 -2.82; W 3.11 -0.10 -1.15; C -2.87 1.97 0.35"}, "moving_most_across_the_top": "the guest", "at_the_end": {"neighbours": {"C": {"count": 1, "shortest_Å": 1.69, "mean_Å": 1.69}, "W": {"count": 7, "shortest_Å": 2.25, "mean_Å": 2.38}}, "charge_e": -0.45, "volume_Å³": 8.2, "moment_μB": 0.0}, "jump_Å": 2.18, "neighbours_left_behind": 4, "other_atoms_that_moved_over_1_Å": [], "band": [[0.0, 0.0], [0.2, 0.3], [0.7, 1.22], [1.1, 1.56], [1.6, 1.25], [2.0, 0.54], [2.2, 0.43]], "other_bands'_tops_eV": ["1.56", "2.25 (unfinished)", "2.25 (unfinished)", "2.67 (unfinished)", "2.80 (unfinished)"], "moved_with_spin": false, "rise_in_the_cell's_pressure_from_start_to_top_GPa": 0.71}}, {"cell": 3, "doubts": ["Some of these results are doubtful; see the notes after them."], "solution_energy_eV": {"r²SCAN": -0.21, "PBEsol": -0.51, "RPBE": -0.27}, "barrier_eV": {"r²SCAN": 1.06, "PBEsol": 0.94, "RPBE": 1.0}, "top_over_the_element_eV": {"r²SCAN": 0.85, "PBEsol": 0.43, "RPBE": 0.73}, "end_over_start_eV": {"r²SCAN": 1.01, "PBEsol": 1.11, "RPBE": 0.98}, "log10_of_the_hop's_rate_per_s": {"100 °C": {"r²SCAN": -1.4, "PBEsol": 0.2, "RPBE": -0.6, "spread": 1.6}, "400 °C": {"r²SCAN": 5.2, "PBEsol": 6.1, "RPBE": 5.6, "spread": 0.9}}, "in_r²SCAN": {"start's_distance_from_the_void_Å": 1.6, "at_the_start": {"neighbours": {"C": {"count": 2, "shortest_Å": 1.63, "mean_Å": 1.64}, "W": {"count": 5, "shortest_Å": 2.28, "mean_Å": 2.34}}, "charge_e": 0.43, "volume_Å³": 5.9, "moment_μB": 0.0, "atoms_near": "C -0.68 -0.47 1.41; C -0.51 -0.52 -1.48; W 1.11 -1.79 0.89; W -0.34 1.65 -1.58; W -1.06 1.59 1.33; W 1.79 1.22 0.88; W 1.69 -0.82 -1.56; C 2.52 1.07 -1.16; C -2.87 1.26 0.33; W -2.57 -0.11 -1.92; W -0.80 -2.62 -1.73; W 0.63 -0.32 3.29; W -3.10 -0.50 1.35; W -1.16 -2.13 2.53"}, "host_atoms_displaced_over_1_Å_at_the_start": {}, "rise_in_the_cell's_pressure_on_insertion_GPa": 0.64, "estimated_change_at_a_relaxed_volume_eV": {"solution_energy": -0.01, "barrier": 0.0}, "at_the_top": {"neighbours": {"C": {"count": 2, "shortest_Å": 1.56, "mean_Å": 1.58}, "W": {"count": 6, "shortest_Å": 2.38, "mean_Å": 2.55}}, "charge_e": 1.02, "volume_Å³": 5.5, "moment_μB": 0.0, "atoms_near": "C 0.20 -0.07 1.55; C 0.57 -0.11 -1.48; W -1.61 0.34 -1.72; W -0.19 2.03 1.46; W 1.97 -1.35 0.94; W -2.13 -0.08 1.43; W 0.76 2.03 -1.39; W 0.13 -2.19 -1.58; C -2.02 1.77 0.50; W 2.67 -0.45 -1.48; W -0.30 -1.75 2.69; W 2.66 1.68 1.00; C -1.39 2.33 -2.31; C -1.91 -2.73 -1.26; W -1.88 -2.96 0.76"}, "moving_most_across_the_top": "the guest", "at_the_end": {"neighbours": {"C": {"count": 1, "shortest_Å": 1.6, "mean_Å": 1.6}, "W": {"count": 6, "shortest_Å": 2.18, "mean_Å": 2.4}}, "charge_e": -0.11, "volume_Å³": 8.1, "moment_μB": 0.0}, "jump_Å": 3.51, "neighbours_left_behind": 7, "other_atoms_that_moved_over_1_Å": [], "band": [[0.0, 0.0], [0.4, 0.45], [1.0, 1.09], [1.8, 0.47], [2.0, 0.13], [2.0, 0.62], [2.7, 1.07], [3.3, 0.79], [3.5, 0.74], [3.5, 0.89]], "band's_warnings": ["neb_end_point"], "other_bands'_tops_eV": ["1.09", "1.09", "1.09"], "moved_with_spin": false, "rise_in_the_cell's_pressure_from_start_to_top_GPa": -0.31}, "notes_on_the_results": {"doubts": ["The end lies under 0.05 eV below the top, on the band or in the single points, so the guest may fall straight back."]}}, {"cell": 3, "solution_energy_eV": {"r²SCAN": -0.39, "PBEsol": -0.51, "RPBE": -0.37}, "barrier_eV": {"r²SCAN": 1.23, "PBEsol": 1.33, "RPBE": 1.17}, "top_over_the_element_eV": {"r²SCAN": 0.84, "PBEsol": 0.82, "RPBE": 0.8}, "end_over_start_eV": {"r²SCAN": 1.04, "PBEsol": 1.06, "RPBE": 0.97}, "log10_of_the_hop's_rate_per_s": {"100 °C": {"r²SCAN": -3.7, "PBEsol": -5.0, "RPBE": -2.9, "spread": 2.1}, "400 °C": {"r²SCAN": 3.9, "PBEsol": 3.2, "RPBE": 4.4, "spread": 1.2}}, "in_r²SCAN": {"start's_distance_from_the_void_Å": 0.3, "at_the_start": {"neighbours": {"W": {"count": 8, "shortest_Å": 2.15, "mean_Å": 2.41}}, "charge_e": -0.9, "volume_Å³": 9.2, "moment_μB": 0.0, "atoms_near": "W 2.05 -0.52 0.39; W -1.98 -0.70 -0.67; W 0.37 -0.68 -2.19; W 0.95 1.94 0.99; W 0.23 -0.48 2.41; W -0.33 1.95 -1.50; W -0.01 -2.53 0.09; C -2.39 -0.02 1.25; W -1.89 1.92 0.61; C -1.55 0.36 -2.42; C -0.64 1.66 2.31; C 2.44 -0.63 -1.64; C -0.18 -2.51 2.25; W 2.43 1.44 -1.90; C -2.21 -2.66 0.05"}, "host_atoms_displaced_over_1_Å_at_the_start": {}, "rise_in_the_cell's_pressure_on_insertion_GPa": 0.91, "estimated_change_at_a_relaxed_volume_eV": {"solution_energy": -0.01, "barrier": -0.03}, "at_the_top": {"neighbours": {"W": {"count": 5, "shortest_Å": 2.04, "mean_Å": 2.15}}, "charge_e": -0.86, "volume_Å³": 9.0, "moment_μB": 0.0, "atoms_near": "W -1.42 1.15 -0.92; W 1.03 -1.48 1.05; W -0.08 1.09 1.83; W -0.54 -1.60 -1.49; W 1.66 0.45 -1.45; C 1.57 -1.65 -1.00; W 1.12 2.73 0.00; C -2.47 -0.61 -1.71; W -2.81 -1.65 0.06; W -2.86 0.99 1.31; W 3.08 0.70 1.09; W -0.82 -1.46 2.94; C 1.75 2.08 2.07; C -1.69 0.82 3.03"}, "moving_most_across_the_top": "the guest", "at_the_end": {"neighbours": {"W": {"count": 6, "shortest_Å": 2.06, "mean_Å": 2.21}}, "charge_e": -1.02, "volume_Å³": 8.8, "moment_μB": 0.0}, "jump_Å": 2.28, "neighbours_left_behind": 5, "other_atoms_that_moved_over_1_Å": [], "band": [[0.0, 0.0], [0.1, 0.09], [0.6, 0.42], [1.1, 0.93], [1.5, 1.21], [2.0, 1.0], [2.3, 0.93]], "other_bands'_tops_eV": ["1.21", "1.57 (unfinished)", "2.36 (unfinished)"], "moved_with_spin": false, "rise_in_the_cell's_pressure_from_start_to_top_GPa": 0.79}}], "run_times": ["a search for paths on the learned potential PET-MAD-S 1.6 (109 atoms): 2,627 s on 16 vCPUs (AMD EPYC).", "r²SCAN relaxations and elastic bands in our DFT code, for a guest in a void, 17 runs (109 atoms): 27 to 114 s each on one H100.", "searches for saddles and their ends with a learned potential, and not DFT, 8 runs (109 atoms): 99 to 197 s each on one shared H100.", "a search for paths on the learned potential PET-MAD-S 1.6, 3 runs (109 atoms): 1,173 to 2,164 s each on 4 vCPUs (AMD EPYC).", "searches for lower electronic states, and single points in r²SCAN, PBEsol and RPBE, in our DFT code, 8 runs (108 to 109 atoms): 30 to 80 s each on one H100.", "r²SCAN relaxation of an element's crystal in our DFT code (12 atoms): 8 s on 8 vCPUs (AMD EPYC).", "PBEsol relaxation of an element's crystal in our DFT code (12 atoms): 7 s on 8 vCPUs (AMD EPYC).", "RPBE relaxation of an element's crystal in our DFT code (12 atoms): 7 s on 8 vCPUs (AMD EPYC).", "searches for lower electronic states, and single points in r²SCAN, PBEsol and RPBE, in our DFT code, 3 runs (108 atoms): 27 to 38 s each on one H200."]}